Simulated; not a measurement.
{"film": "amorphous In–Ga oxide (In:Ga = 2:1)", "defect": "none", "method": "Plane-wave PAW DFT in VASP 6.6.1, with the potentials In_d, Ga_d_GW, Zn, O and H, at 450 eV, in a periodic amorphous cell of about 72 metal atoms, made self-consistent at the one k-point (¼, ¼, ¼). Each run begins with a rough one in PBEsol, which in a charged cell gives a BRMIX warning, as it starts from neutral atoms. Every run is a single point at a structure that r²SCAN relaxed in our DFT code, in a cell that a learned potential had quenched. r²SCAN and LAK are meta-GGAs, and HSE06 is a screened hybrid. A shift is a core electron's binding energy, as XPS sees it, less its element's mean in the perfect cell. An initial-state shift has no hole, and is that of the depth of r²SCAN's 1s level, for the metals too. A shift with the hole comes from the cost in total energy of taking an electron from one atom's O 1s, In 3d, Ga 2p or Zn 2p shell and out of the cell, while the valence electrons relax, without spin, and the atoms and the other core electrons are held. That cost less the 1s level's depth is set against its mean over eight O, or two atoms of that metal, drawn at random from the perfect cell, and the difference is added to the initial-state shift. So a cell's drawn atoms of one element have the same mean shift in every method, and the methods' agreement on the metals is partly by construction. The crystals were relaxed in r²SCAN in VASP, and then run likewise. In, Ga and Zn count as bonded to O within 2.65, 2.35 and 2.5 Å, and to H within 2.45, 2.2 and 2.25, and H to O within 1.3.", "film's_making": "The film is modelled by 8 cubic, periodic and stoichiometric cells of 180 atoms, with no surface and no hydrogen of their own. A learned potential cooled each from a melt, at 10 K/ps from 1,900 to 700 K, at no pressure. r²SCAN relaxed the cells to zero pressure, though a cube keeps a shear stress of about 1 GPa, and aged them: it put a vacancy (neutral, and +2) or a proton at each O, or a hydride beside each metal atom, relaxed, undid that and relaxed again, and kept any form that was over 0.04 eV lower with no O–O or metal–metal bond. A wider search can still find lower ones. A sputtered or ALD film isn't made so, and its structure may differ.", "known_errors": "An initial-state shift can have the wrong sign beside a defect: in our first 450 or so defects, r²SCAN's hole added 0.4 to 1.0 eV at a hydroxyl, and took 0.3 to 1.0 eV from a metal with trapped electrons, 0.2 ± 0.1 from a hydride's metal and 0.1 ± 0.2 from an O beside a vacancy. Beside a charged defect that was alone, with no free carriers, the shifts would be roughly 0.2 eV higher for each positive charge and lower for each negative one, which can be 100% of them, and that isn't added. The few drawn atoms leave the zero of the shifts with a hole unsure by about 0.04 eV, or 8% of a shift of 0.5 eV. In five defects' cells, a cutoff of 600 eV or four k-points moved r²SCAN's shifts by at most 0.01 eV, or 2% of their mean size. Between gases, such shifts were within about 5% of those of PySCF with all electrons, though each metal had only two or three gases. No larger cell was tried, and no second code has repeated a film.", "lab_check": "Against hydroxyls' measured O 1s shifts in eight crystalline hydroxides and oxyhydroxides, r²SCAN's were 14% (0.16 eV) off on average, mostly too small, which passes our bar of 25%. LAK's and HSE06's were 12% off. In amorphous InGaZnO₄, ZnGa₂O₄ and ZnAl₂O₄, seven separations of O 1s from a metal's line, less the same in that metal's own oxide, were 92% (0.23 eV) off in r²SCAN, which misses that bar, though the sources themselves scatter by 0.1 to 0.3 eV. The shifts of metal–metal bonds in GaSe and InSe had the right sign and were 33% too small, but are too few for a test. No shift at a vacancy or a hydride was checked.", "series": "XPS shifts: perfect cells of amorphous In–Ga oxide (In:Ga = 2:1)", "cell": {"name": "cell 4", "atoms": "In48 Ga24 O108", "side_Å": 13.19, "film's_density_g/cm³": 6.44}, "atoms": [{"line": "In 3d of atom 20", "neighbours": "O at 2.08, 2.10, 2.13, 2.19, 2.35 and 2.36 Å; nearest metal Ga at 3.16 Å", "initial-state_shift_in_r²SCAN_eV": -0.25, "shift_with_the_hole_eV": {"r²SCAN": -0.25, "LAK": -0.24, "HSE06": -0.26}}, {"line": "In 3d of atom 42", "neighbours": "O at 2.03, 2.04, 2.11, 2.16 and 2.19 Å; nearest metal In at 3.13 Å", "initial-state_shift_in_r²SCAN_eV": -0.43, "shift_with_the_hole_eV": {"r²SCAN": -0.43, "LAK": -0.44, "HSE06": -0.42}}, {"line": "Ga 2p of atom 49", "neighbours": "O at 1.86, 1.90, 1.94, 2.07 and 2.08 Å; nearest metal Ga at 3.15 Å", "initial-state_shift_in_r²SCAN_eV": 0.42, "shift_with_the_hole_eV": {"r²SCAN": 0.44, "LAK": 0.42, "HSE06": 0.44}}, {"line": "Ga 2p of atom 62", "neighbours": "O at 1.87, 1.91, 1.93, 2.09 and 2.10 Å; nearest metal Ga at 2.95 Å", "initial-state_shift_in_r²SCAN_eV": 0.48, "shift_with_the_hole_eV": {"r²SCAN": 0.47, "LAK": 0.48, "HSE06": 0.47}}, {"line": "O 1s of atom 84", "neighbours_(and_how_many_O_each_metal_has)": "Ga at 2.01 Å (5 O), In at 2.14 Å (5 O), In at 2.15 Å (6 O), In at 2.37 Å (6 O)", "initial-state_shift_in_r²SCAN_eV": -0.04, "shift_with_the_hole_eV": {"r²SCAN": -0.13, "LAK": -0.13, "HSE06": -0.13}}, {"line": "O 1s of atom 86", "neighbours_(and_how_many_O_each_metal_has)": "Ga at 1.85 Å (5 O), Ga at 2.05 Å (5 O), In at 2.18 Å (6 O), In at 2.29 Å (7 O)", "initial-state_shift_in_r²SCAN_eV": 0.28, "shift_with_the_hole_eV": {"r²SCAN": 0.35, "LAK": 0.35, "HSE06": 0.35}}, {"line": "O 1s of atom 116", "neighbours_(and_how_many_O_each_metal_has)": "Ga at 1.82 Å (4 O), In at 2.04 Å (5 O), In at 2.19 Å (6 O)", "initial-state_shift_in_r²SCAN_eV": -0.56, "shift_with_the_hole_eV": {"r²SCAN": -0.37, "LAK": -0.37, "HSE06": -0.39}}, {"line": "O 1s of atom 131", "neighbours_(and_how_many_O_each_metal_has)": "Ga at 1.86 Å (4 O), In at 2.17 Å (5 O), In at 2.22 Å (7 O), In at 2.41 Å (7 O)", "initial-state_shift_in_r²SCAN_eV": -0.12, "shift_with_the_hole_eV": {"r²SCAN": -0.07, "LAK": -0.07, "HSE06": -0.08}}, {"line": "O 1s of atom 132", "neighbours_(and_how_many_O_each_metal_has)": "In at 2.06 Å (6 O), In at 2.09 Å (5 O), In at 2.12 Å (6 O), In at 2.36 Å (6 O)", "initial-state_shift_in_r²SCAN_eV": -0.09, "shift_with_the_hole_eV": {"r²SCAN": -0.09, "LAK": -0.12, "HSE06": -0.07}}, {"line": "O 1s of atom 136", "neighbours_(and_how_many_O_each_metal_has)": "Ga at 1.93 Å (4 O), In at 2.10 Å (6 O), In at 2.17 Å (6 O), In at 2.34 Å (7 O)", "initial-state_shift_in_r²SCAN_eV": 0.07, "shift_with_the_hole_eV": {"r²SCAN": 0.11, "LAK": 0.1, "HSE06": 0.1}}, {"line": "O 1s of atom 137", "neighbours_(and_how_many_O_each_metal_has)": "In at 2.08 Å (5 O), In at 2.15 Å (5 O), In at 2.24 Å (6 O)", "initial-state_shift_in_r²SCAN_eV": -0.3, "shift_with_the_hole_eV": {"r²SCAN": -0.54, "LAK": -0.53, "HSE06": -0.53}}, {"line": "O 1s of atom 142", "neighbours_(and_how_many_O_each_metal_has)": "In at 2.08 Å (5 O), In at 2.18 Å (6 O), In at 2.18 Å (6 O), In at 2.25 Å (6 O)", "initial-state_shift_in_r²SCAN_eV": 0.45, "shift_with_the_hole_eV": {"r²SCAN": 0.41, "LAK": 0.45, "HSE06": 0.43}}], "initial-state_shifts_of_all_its_atoms_in_r²SCAN_eV": {"In": {"atoms": 48, "standard_deviation": 0.26, "least": -0.55, "most": 0.57, "mean_by_neighbours,_where_three_or_more_have_them": {"the 17 with 5 O": -0.01, "the 27 with 6 O": -0.02, "the 4 with 7 O": 0.15}}, "Ga": {"atoms": 24, "standard_deviation": 0.21, "least": -0.42, "most": 0.48, "mean_by_neighbours,_where_three_or_more_have_them": {"the 7 with 4 O": -0.03, "the 16 with 5 O": 0.02}}, "O": {"atoms": 108, "standard_deviation": 0.33, "least": -0.67, "most": 0.6, "mean_by_neighbours,_where_three_or_more_have_them": {"the 21 with In2Ga": -0.19, "the 15 with In2Ga2": 0.21, "the 13 with In3": -0.39, "the 35 with In3Ga": 0.16, "the 12 with In4": 0.1, "the 9 with InGa2": -0.16}}}, "mean_binding_energy_of_O_1s_less_a_metal_line's,_less_the_same_in_its_crystalline_oxide_eV": {"In 3d, against In₂O₃": {"r²SCAN": -0.06, "LAK": -0.03, "HSE06": -0.05}, "Ga 2p, against β-Ga₂O₃": {"r²SCAN": -0.41, "LAK": -0.45, "HSE06": -0.42}}, "mean_seconds_for_one_hole_on_16_vCPUs,_with_the_last_two_starting_from_r²SCAN's_orbitals": {"the start in PBEsol": 248, "r²SCAN": 382, "LAK": 626, "HSE06": 2370}, "run_times": ["r²SCAN ground state, with core levels and field gradients, in VASP (180 atoms): 1,107 s on 16 vCPUs (AMD EPYC).", "single points with a core hole in r²SCAN, then LAK, then HSE06, in VASP, 12 runs (180 atoms): 2,682 to 5,277 s each on 16 vCPUs (AMD EPYC, Intel Xeon).", "LAK ground state, with core levels and field gradients, in VASP (180 atoms): 707 s on 16 vCPUs (Intel Xeon).", "HSE06 ground state, with core levels and field gradients, in VASP (180 atoms): 2,687 s on 16 vCPUs (AMD EPYC)."]}